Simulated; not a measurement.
{"material": "amorphous Ta₀.₈Sn₀.₂O₂.₄ on monolayer WSe₂", "family": "amorphous insulators on monolayer channels", "design": {"channel": "WSe2", "host": "Ta", "guest": "Sn", "share": 0.2, "nitrogen": 0}, "what": "one periodic stack of amorphous Ta₀.₈Sn₀.₂O₂.₄ and monolayer WSe₂, with two interfaces", "formula": "Sn7Ta28W12H8O88Se24", "method": "A stack is periodic, with one perfect trigonal prismatic sheet of 12 formula units between the two faces of a film of the insulator. The film was melted and quenched alone by the learned potential PET-MAD, with every mass set to 25 u, and four hydrogens on each face, which extra anions balance (two H₂O in an oxide). Restraints kept it within 21 Å, the anions apart, and each hydrogen on an anion near its face. That potential, with D3's dispersion, laid the sheet on the film and set the stack's height. Then r²SCAN+rVV10 relaxed its atoms for up to about eight steps at Γ, and r²SCAN at one other k-point lined up the sheet and the film's middle by the potentials at their atoms. The insulator's edges are medians over 6 cells of the glass alone, which PET-MAD quenched and r²SCAN relaxed. They are from PBE0 with 1/ε∞ of exact exchange, in one snapshot of PET-MAD's zero-point and 300 K vibrations. The sheet is cut from the 2H crystal, as r²SCAN+rVV10 relaxes that. Its edges are the free sheet's in HSE06, each moved as spin–orbit coupling moves r²SCAN's. The code is our DFT code, but for the crystal, the spin–orbit shifts and the glass's ε∞, which are VASP's.", "check_against_measurements": {"summary": "This method failed its check, against 20 barriers for holes by photoemission on MoS₂ and WS₂ of one or more layers. A change of insulator was 1.31 eV off (root mean square), where 0.5 was allowed and predicting no change gives 1.28. The values were 1.0 eV off, and the worst, one each of TiO₂ and ZnO, 2.5 eV. Three changes of channel on silica were 0.95 eV off, against 0.57. Six conduction edges by internal photoemission were from 0.4 eV too low to 1.4 eV too high. These figures are from before hydrogen was tethered to the anions in the melt. The channel's gap, which the barrier for electrons subtracts, is unchecked, as are the density, the permittivity and the bonds.", "properties": {}}, "caveats": ["The barriers rest on the dipoles of the film's faces, which the potential and the assumed amount of hydrogen set, and the standard errors leave that out. The potential feels no long-range field, and nothing keeps a film unpolarised. So a stack's barriers are for the film's middle, between faces whose own can differ by 2 eV. An insulator that is grown on a sheet may meet it quite differently, and its screening of the sheet's gap isn't included.", "A stack has a gap if r²SCAN gives it over 0.3 eV at its one k-point. The others are averaged in, and the mean is unsound if they are the majority.", "By our own rule, a cell is partly crystallised if its cations' strongest Bragg peak is over half a perfect crystal's. Glassy ones have 0.15 to 0.4 of it, and some lie between.", "The hybrid's gaps of these glasses can miss those of real films by about 2 eV either way. Silica's is 9.9 eV against a measured 8.9 (Afanas'ev and Stesmans, 2000).", "The quick quench leaves defects in some films, such as molecules of water, or silicon with under four anions."], "this_stack": {"electron_barrier_ev": 1.026, "hole_barrier_ev": 2.735, "r2scan_gap_at_one_k_point_ev": 1.99}, "mean_of_all_stacks": {"electron_barrier_ev": 0.454, "hole_barrier_ev": 3.307, "percent_with_a_gap": 93.75}, "partly_crystallised": false, "strongest_bragg_peak_of_the_cations": 0.241, "closest_pair_across_without_hydrogen": {"atoms": "Se–O", "angstrom": 3.04}, "hydrogens_on_no_anion": 0, "oxygens_with_two_or_more_hydrogens": 1, "quench_ps": 14.7, "structure_from_learned_potential": {"lattice_angstrom": [[11.424, 0.0, 0.0], [-5.712, 9.894, 0.0], [0.0, 0.0, 26.66]], "sites_fractional": [["W", 0.1522, 0.6704, 0.0564], ["Se", 0.8198, 0.3398, 0.9946], ["Se", 0.8181, 0.3359, 0.1186], ["W", 0.3184, 0.0031, 0.0556], ["Se", 0.9858, 0.6701, 0.994], ["Se", 0.9865, 0.6711, 0.1193], ["W", 0.1527, 0.1693, 0.056], ["Se", 0.8189, 0.8364, 0.9936], ["Se", 0.8184, 0.8372, 0.1184], ["W", 0.3184, 0.5031, 0.0563], ["Se", 0.9865, 0.17, 0.9942], ["Se", 0.9851, 0.1695, 0.1184], ["W", 0.4843, 0.8364, 0.0556], ["Se", 0.152, 0.5033, 0.9939], ["Se", 0.1521, 0.5034, 0.1189], ["W", 0.4857, 0.3366, 0.0554], ["Se", 0.1516, 0.0028, 0.9933], ["Se", 0.1531, 0.0034, 0.1186], ["W", 0.6518, 0.6701, 0.0562], ["Se", 0.3187, 0.3368, 0.9934], ["Se", 0.3195, 0.3358, 0.1178], ["W", 0.8187, 0.0032, 0.0556], ["Se", 0.4845, 0.6694, 0.9942], ["Se", 0.4851, 0.6705, 0.1184], ["W", 0.6522, 0.171, 0.0551], ["Se", 0.3178, 0.8358, 0.9933], ["Se", 0.3191, 0.8376, 0.1184], ["W", 0.8194, 0.5047, 0.0569], ["Se", 0.4852, 0.17, 0.9926], ["Se", 0.486, 0.1701, 0.1173], ["W", 0.9861, 0.8368, 0.0563], ["Se", 0.6535, 0.5044, 0.9939], ["Se", 0.6509, 0.5031, 0.1185], ["W", 0.9858, 0.3372, 0.0564], ["Se", 0.6525, 0.0036, 0.993], ["Se", 0.6511, 0.004, 0.1164], ["O", 0.599, 0.7302, 0.5573], ["O", 0.601, 0.4647, 0.7724], ["O", 0.825, 0.0362, 0.6991], ["Ta", 0.8245, 0.1607, 0.5666], ["O", 0.5494, 0.1973, 0.7345], ["O", 0.5986, 0.9911, 0.4254], ["O", 0.1003, 0.1164, 0.3372], ["O", 0.7995, 0.3123, 0.561], ["O", 0.5236, 0.163, 0.3795], ["O", 0.1004, 0.9056, 0.8289], ["O", 0.9278, 0.6025, 0.6077], ["O", 0.3067, 0.9451, 0.772], ["Ta", 0.5725, 0.5689, 0.8281], ["O", 0.6377, 0.1833, 0.2742], ["O", 0.8587, 0.087, 0.8155], ["O", 0.4464, 0.5758, 0.3058], ["Sn", 0.9633, 0.117, 0.7511], ["O", 0.0974, 0.3514, 0.2897], ["O", 0.7224, 0.0204, 0.2216], ["O", 0.7098, 0.373, 0.6413], ["O", 0.9674, 0.4945, 0.7005], ["Sn", 0.0207, 0.2314, 0.3502], ["Ta", 0.5966, 0.6989, 0.3471], ["Ta", 0.2767, 0.5577, 0.4152], ["O", 0.616, 0.5551, 0.3804], ["O", 0.0079, 0.2139, 0.5663], ["O", 0.8266, 0.1299, 0.3228], ["Ta", 0.4708, 0.1458, 0.3003], ["O", 0.2785, 0.7006, 0.2573], ["O", 0.316, 0.6186, 0.5505], ["Ta", 0.2664, 0.3986, 0.7596], ["O", 0.2469, 0.0906, 0.7157], ["O", 0.2638, 0.0423, 0.4313], ["O", 0.8242, 0.6687, 0.7315], ["Ta", 0.9007, 0.6861, 0.3401], ["O", 0.7246, 0.3825, 0.4449], ["O", 0.4884, 0.7569, 0.6464], ["Sn", 0.2658, 0.8015, 0.3174], ["Sn", 0.4366, 0.6063, 0.6], ["O", 0.0182, 0.6552, 0.786], ["Ta", 0.6435, 0.6109, 0.7166], ["O", 0.1582, 0.3816, 0.3929], ["O", 0.5962, 0.4145, 0.8629], ["O", 0.3368, 0.4736, 0.4674], ["O", 0.3905, 0.1522, 0.2382], ["Ta", 0.4439, 0.0098, 0.4226], ["O", 0.0676, 0.4784, 0.5949], ["O", 0.795, 0.4062, 0.7988], ["Ta", 0.1015, 0.2973, 0.6318], ["O", 0.3633, 0.9836, 0.6615], ["O", 0.4109, 0.471, 0.7191], ["O", 0.8497, 0.796, 0.5807], ["O", 0.6194, 0.8483, 0.303], ["O", 0.911, 0.2686, 0.6417], ["O", 0.8095, 0.5048, 0.3595], ["Ta", 0.4401, 0.0143, 0.7233], ["O", 0.9859, 0.8223, 0.389], ["Ta", 0.013, 0.4854, 0.7728], ["O", 0.1111, 0.2811, 0.706], ["Ta", 0.2478, 0.0698, 0.6436], ["Ta", 0.903, 0.4363, 0.6366], ["O", 0.0592, 0.73, 0.3057], ["O", 0.7724, 0.7176, 0.3107], ["Ta", 0.6561, 0.9106, 0.67], ["O", 0.1485, 0.745, 0.5502], ["O", 0.2743, 0.9968, 0.3208], ["O", 0.6122, 0.5734, 0.4841], ["O", 0.2682, 0.4468, 0.6303], ["O", 0.5574, 0.944, 0.7205], ["Ta", 0.7934, 0.4426, 0.5077], ["O", 0.31, 0.0567, 0.5766], ["O", 0.7052, 0.0155, 0.609], ["Sn", 0.578, 0.2863, 0.8016], ["O", 0.5965, 0.6852, 0.7749], ["O", 0.7688, 0.084, 0.5043], ["O", 0.9945, 0.9502, 0.7575], ["Ta", 0.2144, 0.0547, 0.7869], ["Ta", 0.8318, 0.2325, 0.8308], ["O", 0.4772, 0.3352, 0.4353], ["Ta", 0.1469, 0.5896, 0.5344], ["O", 0.7196, 0.8532, 0.3906], ["O", 0.3162, 0.8551, 0.3914], ["Sn", 0.1475, 0.0001, 0.3727], ["O", 0.9203, 0.1329, 0.4139], ["O", 0.6433, 0.1658, 0.8317], ["O", 0.381, 0.4646, 0.8199], ["O", 0.4563, 0.4526, 0.5677], ["O", 0.5265, 0.3269, 0.3217], ["Ta", 0.6681, 0.0268, 0.2883], ["O", 0.7969, 0.6918, 0.8321], ["O", 0.9147, 0.2863, 0.7607], ["Ta", 0.7655, 0.9903, 0.4385], ["Ta", 0.4408, 0.41, 0.4936], ["O", 0.1917, 0.5142, 0.7622], ["O", 0.8075, 0.8813, 0.4822], ["O", 0.1613, 0.2064, 0.7869], ["Sn", 0.2584, 0.5345, 0.2885], ["O", 0.4132, 0.0182, 0.4916], ["O", 0.4606, 0.6747, 0.3966], ["O", 0.8568, 0.2246, 0.902], ["O", 0.2961, 0.2244, 0.5091], ["O", 0.0816, 0.9178, 0.5219], ["O", 0.7028, 0.7787, 0.6862], ["O", 0.1465, 0.1574, 0.6286], ["O", 0.0938, 0.8889, 0.6328], ["O", 0.5859, 0.6605, 0.8895], ["O", 0.3754, 0.1823, 0.8175], ["O", 0.8467, 0.6291, 0.5171], ["O", 0.4198, 0.2479, 0.6413], ["Ta", 0.2621, 0.0475, 0.5099], ["O", 0.9987, 0.4194, 0.8394], ["Ta", 0.5651, 0.3841, 0.6111], ["O", 0.2246, 0.616, 0.3516], ["Ta", 0.005, 0.7795, 0.5783], ["O", 0.2087, 0.6233, 0.4627], ["Ta", 0.6157, 0.3931, 0.386], ["Ta", 0.7345, 0.7286, 0.522], ["O", 0.6118, 0.3688, 0.5422], ["O", 0.5999, 0.5406, 0.6481], ["O", 0.3044, 0.4251, 0.2278], ["O", 0.9714, 0.4791, 0.5002], ["Ta", 0.9411, 0.7713, 0.7892], ["O", 0.4705, 0.9642, 0.3057], ["H", 0.3851, 0.4321, 0.243], ["H", 0.2301, 0.3357, 0.2367], ["H", 0.7266, 0.9417, 0.2115], ["H", 0.4384, 0.1794, 0.2067], ["H", 0.8109, 0.4778, 0.8221], ["H", 0.9465, 0.2909, 0.9125], ["H", 0.5563, 0.376, 0.8948], ["H", 0.6717, 0.7277, 0.9029]]}, "structure_after_r2scan": {"lattice_angstrom": [[11.424, 0.0, 0.0], [-5.712, 9.894, 0.0], [0.0, 0.0, 26.66]], "sites_fractional": [["W", 0.0687, 0.6239, 0.0573], ["Se", 0.7352, 0.2915, 0.9946], ["Se", 0.7352, 0.2895, 0.1202], ["W", 0.2342, 0.9557, 0.0567], ["Se", 0.9015, 0.6234, 0.9948], ["Se", 0.9024, 0.6235, 0.1203], ["W", 0.0688, 0.1225, 0.057], ["Se", 0.7361, 0.7914, 0.9961], ["Se", 0.735, 0.7906, 0.1201], ["W", 0.2356, 0.457, 0.0573], ["Se", 0.9019, 0.1226, 0.995], ["Se", 0.9036, 0.1247, 0.1196], ["W", 0.4013, 0.7903, 0.0567], ["Se", 0.0692, 0.4574, 0.9949], ["Se", 0.0688, 0.457, 0.12], ["W", 0.4019, 0.2908, 0.0569], ["Se", 0.0679, 0.9559, 0.9942], ["Se", 0.0695, 0.9569, 0.1201], ["W", 0.5675, 0.6233, 0.0575], ["Se", 0.2349, 0.2901, 0.9942], ["Se", 0.2348, 0.2892, 0.1194], ["W", 0.7348, 0.9581, 0.0577], ["Se", 0.4016, 0.6232, 0.9944], ["Se", 0.4014, 0.6246, 0.1199], ["W", 0.5694, 0.124, 0.0567], ["Se", 0.2345, 0.7896, 0.994], ["Se", 0.2353, 0.7903, 0.1199], ["W", 0.7351, 0.4569, 0.0577], ["Se", 0.4018, 0.1236, 0.9942], ["Se", 0.4019, 0.1232, 0.1184], ["W", 0.9032, 0.7904, 0.0577], ["Se", 0.5691, 0.4575, 0.9947], ["Se", 0.5676, 0.4566, 0.1202], ["W", 0.9018, 0.2903, 0.0571], ["Se", 0.5689, 0.9571, 0.9941], ["Se", 0.5664, 0.9567, 0.1195], ["O", 0.6264, 0.7414, 0.5594], ["O", 0.6198, 0.4804, 0.7722], ["O", 0.8449, 0.0502, 0.6992], ["Ta", 0.8469, 0.1726, 0.567], ["O", 0.5704, 0.2151, 0.7336], ["O", 0.625, 0.0031, 0.4245], ["O", 0.1284, 0.1289, 0.3371], ["O", 0.8217, 0.3257, 0.5624], ["O", 0.5535, 0.1752, 0.3788], ["O", 0.1195, 0.9203, 0.8278], ["O", 0.9578, 0.6106, 0.6026], ["O", 0.3295, 0.9655, 0.772], ["Ta", 0.5924, 0.5865, 0.8291], ["O", 0.6636, 0.1938, 0.2749], ["O", 0.8803, 0.1065, 0.8161], ["O", 0.474, 0.5875, 0.3072], ["Sn", 0.9823, 0.1347, 0.7512], ["O", 0.125, 0.3648, 0.2887], ["O", 0.7314, 0.0181, 0.2184], ["O", 0.7345, 0.3958, 0.642], ["O", 0.9886, 0.509, 0.699], ["Sn", 0.0454, 0.2422, 0.348], ["Ta", 0.6244, 0.7094, 0.3489], ["Ta", 0.301, 0.5665, 0.4147], ["O", 0.6456, 0.5661, 0.3812], ["O", 0.0283, 0.2214, 0.5666], ["O", 0.8551, 0.1395, 0.3184], ["Ta", 0.4972, 0.1594, 0.2995], ["O", 0.3055, 0.7112, 0.2572], ["O", 0.3427, 0.6241, 0.55], ["Ta", 0.2869, 0.4148, 0.7601], ["O", 0.2549, 0.0986, 0.7142], ["O", 0.2915, 0.0545, 0.4301], ["O", 0.8427, 0.6829, 0.7307], ["Ta", 0.9286, 0.6975, 0.3412], ["O", 0.7521, 0.3895, 0.4459], ["O", 0.5066, 0.7708, 0.6459], ["Sn", 0.2947, 0.8128, 0.3172], ["Sn", 0.4632, 0.6177, 0.6017], ["O", 0.0378, 0.6712, 0.7848], ["Ta", 0.6604, 0.6233, 0.7169], ["O", 0.1803, 0.3913, 0.3919], ["O", 0.6153, 0.4328, 0.8624], ["O", 0.3585, 0.4787, 0.466], ["O", 0.4192, 0.1774, 0.2394], ["Ta", 0.4699, 0.022, 0.4218], ["O", 0.0951, 0.4838, 0.5959], ["O", 0.8138, 0.4217, 0.7995], ["Ta", 0.1256, 0.313, 0.631], ["O", 0.388, 0.0015, 0.6634], ["O", 0.4303, 0.4847, 0.719], ["O", 0.8755, 0.8018, 0.5805], ["O", 0.6445, 0.8597, 0.3055], ["O", 0.9299, 0.2786, 0.6411], ["O", 0.838, 0.5157, 0.3607], ["Ta", 0.4662, 0.0306, 0.7247], ["O", 0.0116, 0.8344, 0.3903], ["Ta", 0.0345, 0.5024, 0.7719], ["O", 0.1287, 0.2939, 0.7044], ["Ta", 0.2698, 0.0822, 0.6429], ["Ta", 0.9242, 0.4465, 0.6357], ["O", 0.088, 0.7434, 0.3069], ["O", 0.801, 0.7291, 0.3117], ["Ta", 0.6763, 0.9233, 0.6697], ["O", 0.1817, 0.7572, 0.5497], ["O", 0.3012, 0.0079, 0.3213], ["O", 0.6344, 0.5888, 0.4836], ["O", 0.2954, 0.4586, 0.6314], ["O", 0.5796, 0.9555, 0.7213], ["Ta", 0.8202, 0.4548, 0.5082], ["O", 0.3351, 0.0654, 0.5762], ["O", 0.7264, 0.0261, 0.6082], ["Sn", 0.5957, 0.3032, 0.801], ["O", 0.6148, 0.6992, 0.7738], ["O", 0.7946, 0.1012, 0.5035], ["O", 0.0101, 0.9658, 0.7581], ["Ta", 0.2318, 0.0694, 0.786], ["Ta", 0.8489, 0.2503, 0.8302], ["O", 0.5083, 0.3467, 0.4359], ["Ta", 0.1742, 0.5982, 0.535], ["O", 0.7453, 0.8621, 0.3927], ["O", 0.3442, 0.8643, 0.3915], ["Sn", 0.1728, 0.0103, 0.3722], ["O", 0.944, 0.144, 0.4119], ["O", 0.6589, 0.1801, 0.8292], ["O", 0.3998, 0.4803, 0.819], ["O", 0.4772, 0.4624, 0.5667], ["O", 0.5518, 0.3395, 0.3225], ["Ta", 0.6921, 0.034, 0.2856], ["O", 0.814, 0.7055, 0.8313], ["O", 0.9322, 0.3025, 0.7599], ["Ta", 0.791, 0.0041, 0.4388], ["Ta", 0.4672, 0.4218, 0.4932], ["O", 0.2125, 0.531, 0.7606], ["O", 0.8335, 0.8978, 0.4842], ["O", 0.1792, 0.2226, 0.7863], ["Sn", 0.2873, 0.5454, 0.2877], ["O", 0.4432, 0.0333, 0.4909], ["O", 0.4868, 0.6833, 0.398], ["O", 0.8674, 0.2541, 0.9015], ["O", 0.3241, 0.2342, 0.5084], ["O", 0.1079, 0.926, 0.52], ["O", 0.7218, 0.7906, 0.6846], ["O", 0.1751, 0.1746, 0.6265], ["O", 0.1192, 0.8989, 0.631], ["O", 0.5919, 0.6751, 0.8883], ["O", 0.3937, 0.2032, 0.8148], ["O", 0.8723, 0.6419, 0.5139], ["O", 0.4442, 0.2585, 0.6405], ["Ta", 0.2907, 0.058, 0.5095], ["O", 0.0199, 0.4362, 0.8377], ["Ta", 0.5866, 0.3984, 0.6106], ["O", 0.2531, 0.6276, 0.351], ["Ta", 0.034, 0.7913, 0.5758], ["O", 0.2339, 0.6313, 0.463], ["Ta", 0.6448, 0.403, 0.386], ["Ta", 0.76, 0.7415, 0.522], ["O", 0.6374, 0.3859, 0.5417], ["O", 0.6106, 0.553, 0.6473], ["O", 0.3446, 0.4457, 0.2273], ["O", 0.9978, 0.4885, 0.5015], ["Ta", 0.9576, 0.7851, 0.7884], ["O", 0.4936, 0.9742, 0.3031], ["H", 0.4247, 0.4512, 0.2428], ["H", 0.274, 0.3512, 0.2283], ["H", 0.7301, 0.9376, 0.2065], ["H", 0.4324, 0.1645, 0.2045], ["H", 0.8321, 0.491, 0.8244], ["H", 0.954, 0.3203, 0.9151], ["H", 0.59, 0.4049, 0.8969], ["H", 0.6546, 0.7373, 0.9127]]}, "definitions": "The barrier for holes is the channel's valence edge less the insulator's, and that for electrons is the insulator's conduction edge less the channel's. By our own rule, the glass's valence edge passes over one filled level for every 20 anions, which in oxides usually puts it 0.2 to 0.7 eV under the highest, and with nitrogen can put it further. Its conduction edge passes over up to as many empty levels that are spread over fewer than ten atoms.", "run_times": ["r²SCAN and HSE06 on the channel in our DFT code, 2 runs (3 to 12 atoms): 24 to 45 s each on 16 vCPUs (AMD EPYC, Intel Xeon).", "melt, quench and vibrations of the glass with PET-MAD, 6 runs (102 atoms): 1,442 to 3,278 s each on 4 vCPUs (AMD EPYC, Intel Xeon).", "r²SCAN relaxation of the glass in our DFT code, 6 runs (102 atoms): 139 to 567 s each on 16 vCPUs (AMD EPYC).", "levels of the glass in our DFT code, once with HSE06 and twice with dielectric-dependent PBE0, 6 runs (102 atoms): 255 to 603 s each on 16 vCPUs (AMD EPYC).", "melt and quench of the film with PET-MAD, 16 runs (131 atoms): 1,231 to 3,398 s each on 4 vCPUs (AMD EPYC, Intel Xeon).", "relaxation of the sheet on the film with PET-MAD and D3, 16 runs (167 atoms): 422 to 732 s each on 4 vCPUs (AMD EPYC).", "r²SCAN+rVV10 relaxation of the stack in our DFT code, 16 runs (167 atoms): 86 to 180 s each on 16 vCPUs (AMD EPYC, Intel Xeon)."]}